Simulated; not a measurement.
{"formula": "CsLiBr2", "space_group": "P4/nmm", "property": "electronic permittivity and Born charges", "method": {"name": "HSE06 perturbation theory, with the ions held, on the structure from r²SCAN+rVV10", "program": "dft", "known_error": "In our tests of HSE06 on 19 crystals without moments, the electronic permittivity was typically 2% from the measured one, and at worst 35% too low."}, "notes": ["The indices and the reflectance, at normal incidence, hold well below the gap and above the vibrations, and the polarisability is by Clausius and Mossotti's relation. A single permittivity is a mean over directions, and the single index and the reflectance follow from the mean electronic permittivity. The principal indices are listed lowest first, and the birefringence is their spread.", "Tensors have x along a and y in the plane of a and b, and a Born tensor is that of the atom at its site's listed position, with a row for each direction of the field. An element's sites are numbered in the structure's order.", "The structure's stability wasn't tested in HSE06.", "The remaining notes are on the crystal's structure and ground state.", "The gap of a halide in r²SCAN+rVV10 is typically 25 to 35% too narrow, by our tests."], "caution": "Some of these results are doubtful; see the notes after them.", "values": {"electronic_permittivity": 2.77, "refractive_index": 1.67, "principal_refractive_indices": [1.65, 1.673, 1.673], "birefringence": 0.023, "reflectance_below_the_gap": 0.062, "electronic_polarisability_Å3_per_formula_unit": 11.5, "electronic_permittivity_tensor": [[2.8, 0, 0], [0, 2.8, 0], [0, 0, 2.72]], "born_charges_e": [{"site": "Cs", "mean": 1.29, "tensor": [[1.29, 0, 0], [0, 1.29, 0], [0, 0, 1.28]]}, {"site": "Li", "mean": 1.12, "tensor": [[1.19, 0, 0], [0, 1.19, 0], [0, 0, 0.98]]}, {"site": "Br1", "mean": -1.21, "tensor": [[-1.36, 0, 0], [0, -1.36, 0], [0, 0, -0.92]]}, {"site": "Br2", "mean": -1.2, "tensor": [[-1.12, 0, 0], [0, -1.12, 0], [0, 0, -1.34]]}]}, "structure": {"origin_choice": 2, "cell": {"a": 5.135, "c": 9.798}, "sites": [["Cs", "2c", 0.25, 0.25, 0.2982], ["Li", "2c", 0.25, 0.25, 0.9157], ["Br", "2a", 0.75, 0.25, 0], ["Br", "2c", 0.25, 0.25, 0.6627]], "relaxed_in": "r²SCAN+rVV10", "starting_structure": "a calculated one from the Materials Project"}, "ground_state": {"method": "r²SCAN+rVV10", "program": "dft", "energy_above_hull_meV_per_atom": 1, "magnetic_order": "none"}, "notes_on_the_results": {"notes": ["Those differ slightly, which adds to the error of any difference between the runs, and can by itself fail a check.", "The field's k-mesh was a little too coarse. So HSE06's response is corrected by two thirds of the change that r²SCAN shows from that mesh to a converged one, since HSE06's electronic permittivity changed by about that share in our tests. Uncorrected, the mean electronic permittivity is 2.74."]}, "run_times": {"this_property": ["HSE06 single point (8 atoms, 8 k-points): 7 s on 16 vCPUs (AMD EPYC).", "HSE06 DFPT permittivity and Born charges with their ground state (8 atoms, 8 k-points): 96 s on 16 vCPUs (AMD EPYC).", "r²SCAN DFPT permittivity and Born charges with their ground state (8 atoms, 8 k-points): 18 s on 4 vCPUs (AMD EPYC).", "r²SCAN DFPT permittivity and Born charges with their ground state (8 atoms, 75 k-points, further k-points of its own for the field's response): 12 s on 16 vCPUs (AMD EPYC).", "Together these used 32 vCPU-minutes."]}}